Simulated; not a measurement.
{"formula": "HfMnP", "space_group": "P-62m", "property": "a calculation that gave no result", "of": {"calculation": "magnetocrystalline anisotropy", "settings": {"functional": "r2SCAN", "self-consistent": false}}, "method": {"name": "magnetocrystalline anisotropy, for the crystal as relaxed in r²SCAN", "program": "dft"}, "notes": ["The remaining notes are on the crystal's structure and ground state.", "A non-collinear magnetic order, of which none was calculated, may be lower.", "r²SCAN can give a metal moments that are too large, or that the real one lacks, and can choose the wrong order."], "caution": "The crystal's structure or ground state is in some doubt; see the notes after the results.", "structure": {"cell": {"a": 6.512, "c": 3.542}, "sites": [["Hf", "3f", 0.4084, 0, 0], ["Mn", "3g", 0.7543, 0, 0.5], ["P", "1a", 0, 0, 0], ["P", "2d", "1/3", "2/3", 0.5]], "relaxed_in": "r²SCAN", "starting_structure": "a calculated one from the Open Quantum Materials Database"}, "ground_state": {"method": "r²SCAN", "program": "dft", "energy_above_hull_meV_per_atom": 39, "magnetic_order": "antiferromagnetic", "kind_of_order_is_decided_in_this_method": false}, "notes_on_the_results": {"notes": ["The anisotropy is not settled, since the spins' response to spin–orbit coupling comes out unstable. An unstable response may be the method's fault, or the calculated collinear order may be no minimum.", "The remaining notes are on the crystal's structure and ground state.", "The crystal lies 39 meV per atom above another structure of this formula, one from the Materials Project in space group Pnma.", "The magnetic order is undecided, since the lowest states are too close to rank with confidence.", "In its magnetic order, a distortion shifts atoms by up to 0.01 Å, which is averaged out in the structure that is given."]}, "run_times": {"this_calculation": ["r²SCAN single point with force-theorem magnetic anisotropy, stopped by an error, 3 runs (18 atoms, 162 k-points, spin-polarised): 88 s to 3.2 min each on 16 vCPUs (AMD EPYC), summing to 7.0 min."]}}